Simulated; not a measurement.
{"material": "amorphous Si₄₆Ge₂₉Al₁₃B₁₂ oxide", "family": "silicate glasses and oxynitrides", "design": {"base": "Si", "second": "B", "second_percent": 12, "third": "Ge", "third_percent": 29, "fourth": "Al", "fourth_percent": 13, "nitrogen": 0}, "nominal_atomic_percent": {"Al": 4.52, "B": 4.17, "Ge": 10.09, "O": 65.22, "Si": 16.0}, "method": "One cell of this glass, which learned potentials quenched from the melt and DFT then relaxed. One cell's values scatter about the glass's. Springs kept the hot anions from pairing. So fast a quench leaves more disorder than a real glass has, and the composition may really crystallise or unmix. VASP then calculated the cells in r²SCAN+rVV10 at one k-point, without spin. A learned potential proposes how the ions follow a strain or a field, and directions in which it slides are pinned. That can leave one cell's modulus a fifth too high. The moduli are Voigt's averages, an upper bound. Neighbours are counted within 1.32 times the cation's usual distance to its three nearest anions, and their means are over the cations. The mean bond length averages each kind of bond's median. The formation energy is from the elements' crystals and molecules, with no correction. The electrons' responses are plain r²SCAN's. The spectrum is of independent electrons on a finer mesh, with the empty bands raised by HSE06's shift. Tauc's line is fitted where α is 30,000 to 100,000 per cm, and no gap is given where it ends well below the cells' lowest transitions. The index is at 633 nm, from ε∞ in a finite field, with that spectrum's dispersion.", "check_against_measurements": {"summary": "Against measurements on dense films and bulk glasses of oxides and oxynitrides, this method's mean error, and its root-mean-square error in a change, were: density 1% low and 5% (45 cases); Young's modulus 18% low and 21% (29 cases); index 1% high and 3% (34 cases); dielectric constant κ 3% low and 37% (76 cases); Tauc gap 13% low and 23% (31 cases, and 1 with no value). Over amorphous materials of all sorts, they were 1% high and 2% for 50 bond lengths, and 1% high and 13% for 53 coordination numbers. No formation energy or thermal conductivity was compared.", "properties": {"density": {"bar": "met", "least_change_taken_as_resolved": "12%"}, "Young's modulus": {"bar": "missed, with an error in a change of 21% (23% among films), against a bar of 11% and 64% for predicting no change", "least_change_taken_as_resolved": "26%"}, "refractive index": {"bar": "missed, with an error in a change of 4.1% among films, against a bar of 3.5% and 19% for predicting no change", "least_change_taken_as_resolved": "7%"}, "dielectric constant κ": {"bar": "missed, with an error in a change of 37% (45% among films), against a bar of 15% and 90% for predicting no change", "least_change_taken_as_resolved": "57%"}, "Tauc gap": {"bar": "missed, with an error in a change of 23%, against a bar of 9% and 39% for predicting no change", "least_change_taken_as_resolved": "26%"}, "mean bond length": {"bar": "missed, with an error in a change of 2.7% among films, against a bar of 2% and 22% for predicting no change", "least_change_taken_as_resolved": "4%"}, "mean coordination number": {"bar": "missed, with an error in a change of 13% (15% among films), against a bar of 10% and 69% for predicting no change", "least_change_taken_as_resolved": "17%"}}}, "atoms_in_the_cell": {"Al": 5, "B": 5, "Ge": 10, "O": 67, "Si": 16}, "density_g_per_cm3": 2.545, "youngs_modulus_gpa": 48.852, "mean_coordination": 3.917, "mean_bond_length_angstrom": 1.654, "formation_energy_ev_per_atom": -2.544, "static_dielectric_constant": 4.531, "refractive_index": 1.503, "tauc_gap_ev": 5.741, "bulk_modulus_gpa": 27.971, "shear_modulus_gpa": 20.205, "electronic_dielectric_constant": 2.229, "hse06_gap_between_levels_at_gamma_ev": 5.294, "failures": [], "structure_from_the_learned_potential": {"cubic_cell_side_angstrom": 11.686, "positions_angstrom": {"Al": [[7.388, 10.265, 2.343], [5.369, 3.425, 7.934], [9.339, 5.68, 4.001], [5.483, 7.907, 6.23], [3.684, 5.682, 7.795]], "B": [[10.28, 6.726, 5.772], [7.256, 8.785, 7.856], [8.113, 3.686, 8.569], [10.933, 1.046, 1.043], [5.684, 5.258, 5.682]], "Ge": [[2.06, 9.666, 8.901], [10.064, 10.266, 0.145], [4.057, 10.738, 4.57], [10.142, 3.885, 6.537], [8.315, 0.88, 1.365], [8.429, 3.462, 11.262], [5.407, 8.707, 0.521], [1.245, 9.268, 0.123], [2.712, 6.894, 4.995], [1.637, 6.061, 0.172]], "O": [[5.038, 4.879, 6.885], [0.474, 1.565, 1.243], [6.883, 3.343, 2.51], [0.198, 9.608, 6.182], [10.441, 5.303, 5.485], [6.18, 6.485, 5.542], [6.797, 8.918, 1.471], [1.109, 8.324, 8.285], [4.222, 10.437, 2.884], [10.401, 9.433, 8.337], [11.623, 5.839, 0.404], [9.808, 5.726, 2.366], [3.731, 9.352, 9.207], [2.506, 2.995, 1.853], [1.334, 10.266, 10.373], [4.964, 2.839, 0.872], [5.724, 4.294, 4.724], [6.954, 2.041, 4.798], [5.439, 1.982, 7.017], [8.334, 4.337, 4.408], [2.48, 10.323, 5.115], [1.983, 10.908, 7.669], [5.718, 8.161, 10.594], [1.867, 7.714, 11.316], [4.537, 10.214, 0.306], [11.275, 9.149, 0.683], [2.522, 5.816, 1.655], [3.905, 6.576, 3.754], [10.823, 7.241, 6.891], [2.285, 4.965, 10.684], [8.002, 1.765, 11.592], [2.113, 5.201, 7.283], [4.281, 7.692, 1.368], [4.014, 3.991, 8.945], [8.996, 3.638, 9.623], [10.757, 0.186, 11.654], [8.566, 3.768, 7.253], [5.791, 8.327, 7.984], [8.846, 10.718, 1.338], [6.806, 3.641, 8.823], [1.111, 7.005, 4.731], [0.083, 3.999, 2.26], [9.492, 7.242, 4.826], [7.272, 8.799, 6.356], [6.935, 0.307, 2.199], [3.75, 7.227, 6.391], [4.629, 0.632, 4.943], [7.659, 10.065, 8.397], [0.617, 0.452, 5.757], [8.202, 7.88, 8.483], [7.025, 4.377, 0.11], [11.33, 4.191, 7.756], [1.433, 2.915, 6.247], [9.913, 1.386, 1.919], [3.019, 2.418, 10.961], [9.853, 3.87, 0.471], [10.609, 2.495, 5.571], [0.94, 2.084, 3.806], [4.054, 6.725, 9.093], [2.097, 10.073, 1.407], [1.621, 3.102, 8.894], [5.236, 9.542, 5.291], [5.176, 5.277, 1.814], [6.823, 11.512, 6.099], [7.592, 9.968, 4.013], [9.129, 9.548, 10.588], [3.441, 0.685, 1.225]], "Si": [[1.218, 3.89, 7.534], [2.747, 3.614, 9.92], [4.774, 8.114, 9.289], [3.982, 6.318, 2.138], [11.452, 8.626, 7.397], [3.484, 2.229, 0.81], [6.002, 3.983, 1.312], [6.905, 10.069, 5.417], [3.552, 10.797, 1.44], [0.986, 2.681, 2.319], [8.942, 9.248, 9.014], [1.317, 10.77, 6.187], [10.727, 4.884, 1.379], [7.008, 3.508, 4.12], [5.967, 1.178, 5.754], [0.466, 1.997, 5.341]]}}, "structure_relaxed_by_dft": {"cubic_cell_side_angstrom": 11.67, "positions_angstrom": {"Al": [[7.379, 10.252, 2.343], [5.355, 3.421, 7.923], [9.317, 5.678, 3.982], [5.491, 7.89, 6.221], [3.683, 5.676, 7.784]], "B": [[10.268, 6.727, 5.748], [7.246, 8.755, 7.862], [8.101, 3.701, 8.544], [10.906, 1.059, 1.044], [5.678, 5.242, 5.663]], "Ge": [[2.063, 9.652, 8.893], [10.05, 10.249, 0.162], [4.06, 10.707, 4.562], [10.116, 3.888, 6.497], [8.281, 0.891, 1.362], [8.421, 3.467, 11.233], [5.405, 8.685, 0.531], [1.249, 9.26, 0.136], [2.692, 6.889, 5.019], [1.64, 6.057, 0.171]], "O": [[5.028, 4.87, 6.869], [0.463, 1.585, 1.243], [6.88, 3.314, 2.499], [0.191, 9.601, 6.183], [10.443, 5.299, 5.44], [6.178, 6.469, 5.523], [6.791, 8.891, 1.493], [1.122, 8.3, 8.27], [4.242, 10.414, 2.875], [10.39, 9.398, 8.344], [11.606, 5.839, 0.382], [9.782, 5.739, 2.347], [3.734, 9.334, 9.209], [2.507, 3.007, 1.839], [1.326, 10.254, 10.362], [4.96, 2.846, 0.845], [5.721, 4.271, 4.709], [6.956, 2.019, 4.794], [5.432, 1.977, 7.012], [8.329, 4.325, 4.4], [2.484, 10.285, 5.113], [1.996, 10.894, 7.655], [5.721, 8.131, 10.59], [1.884, 7.71, 11.302], [4.537, 10.193, 0.301], [11.262, 9.129, 0.701], [2.514, 5.803, 1.66], [3.881, 6.554, 3.771], [10.809, 7.227, 6.873], [2.292, 4.963, 10.666], [7.994, 1.766, 11.554], [2.111, 5.208, 7.259], [4.271, 7.679, 1.385], [3.996, 3.983, 8.921], [8.993, 3.653, 9.593], [10.742, 0.183, 11.647], [8.54, 3.786, 7.22], [5.785, 8.303, 7.978], [8.831, 10.708, 1.351], [6.793, 3.653, 8.807], [1.092, 7.041, 4.752], [0.081, 4.019, 2.258], [9.463, 7.24, 4.811], [7.268, 8.775, 6.355], [6.895, 0.301, 2.186], [3.758, 7.219, 6.4], [4.626, 0.621, 4.937], [7.651, 10.04, 8.406], [0.632, 0.454, 5.737], [8.191, 7.843, 8.491], [7.026, 4.387, 0.116], [11.296, 4.209, 7.725], [1.421, 2.92, 6.24], [9.878, 1.406, 1.916], [3.003, 2.403, 10.935], [9.846, 3.869, 0.46], [10.59, 2.488, 5.547], [0.956, 2.102, 3.796], [4.051, 6.702, 9.093], [2.102, 10.069, 1.417], [1.594, 3.119, 8.881], [5.237, 9.506, 5.272], [5.175, 5.265, 1.837], [6.8, 11.479, 6.113], [7.599, 9.974, 4.014], [9.111, 9.524, 10.593], [3.45, 0.69, 1.235]], "Si": [[1.2, 3.903, 7.517], [2.734, 3.606, 9.904], [4.772, 8.092, 9.287], [3.974, 6.302, 2.153], [11.44, 8.605, 7.392], [3.481, 2.229, 0.8], [5.997, 3.978, 1.31], [6.906, 10.044, 5.415], [3.561, 10.785, 1.437], [0.988, 2.702, 2.31], [8.93, 9.215, 9.022], [1.319, 10.753, 6.178], [10.707, 4.895, 1.367], [7.008, 3.484, 4.11], [5.961, 1.167, 5.754], [0.467, 1.997, 5.323]]}}, "run_times": ["melt and quench on the learned potential PET-MAD-S 1.6 (with VASP's single points, to correct its pressure), 6 runs (98 to 103 atoms): 5,359 to 7,446 s each on 4 vCPUs (AMD EPYC).", "r²SCAN+rVV10 relaxation in VASP, 6 runs (98 to 103 atoms): 645 to 4,842 s each on 16 vCPUs (AMD EPYC, Intel Xeon).", "r²SCAN response to a field in VASP, 4 runs (98 to 103 atoms): 2,000 to 2,400 s each on 16 vCPUs (AMD EPYC).", "r²SCAN+rVV10 force constants in VASP, 4 runs (98 to 103 atoms): 884 to 1,801 s each on 16 vCPUs (AMD EPYC, Intel Xeon).", "r²SCAN+rVV10 elastic constants in VASP, 5 runs (98 to 103 atoms): 1,724 to 3,140 s each on 16 vCPUs (AMD EPYC).", "HSE06 levels in VASP, 4 runs (98 to 103 atoms): 164 to 216 s each on 16 vCPUs (AMD EPYC, Intel Xeon).", "r²SCAN optical spectrum in VASP, 4 runs (98 to 103 atoms): 489 to 977 s each on 16 vCPUs (AMD EPYC).", "r²SCAN response to a field in VASP (again, by damped steps, as the Born charges had missed their sum rule), 2 runs (98 to 103 atoms): 3,155 to 5,095 s each on 16 vCPUs (AMD EPYC).", "r²SCAN+rVV10 elastic constants in VASP, with no result: 1,540 s on 16 vCPUs (AMD EPYC)."]}